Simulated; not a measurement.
{"formula": "C4H6BCrF5N2", "space_group": "C2/c", "property": "band gap and magnetic moments under pressure", "method": {"name": "r²SCAN+rVV10, from cells of slightly less and more volume with the shape and atoms relaxed, at 0 K", "program": "dft", "known_error": "In our tests of r²SCAN on nine mostly stiff crystals without moments, the gap's dE/d ln V was on average 1.0 eV from the measured one and its dE/dP 7 meV per GPa, though a soft crystal's error per GPa can be many times that, and those tests say nothing of a magnet's slopes."}, "notes": ["Its molecules, chains or layers are only weakly bound to one another, so the modulus, and any slope per GPa, is rough.", "The remaining notes are on the crystal's structure and ground state.", "Without a U, the gap in r²SCAN+rVV10 of a compound with moments on an open d shell can be several times too narrow.", "r²SCAN+rVV10 can choose the wrong magnetic order, or give one to a crystal that really has none."], "caution": "Some of these results are doubtful; see the notes after them.", "structure": {"cell": {"a": 11.542, "b": 9.941, "c": 7.103, "beta": 91.32}, "sites": [["Cr", "4a", 0, 0, 0], ["B", "4e", 0, 0.3082, 0.25], ["C", "8f", 0.1668, 0.3239, 0.7541], ["C", "8f", 0.2423, 0.1089, 0.1421], ["N", "8f", 0.1666, 0.0581, 0.061], ["H", "8f", 0.0928, 0.3092, 0.8444], ["H", "8f", 0.141, 0.3844, 0.6323], ["H", "8f", 0.1985, 0.2261, 0.7082], ["F", "4e", 0, 0.9201, 0.25], ["F", "8f", 0.0503, 0.2247, 0.3918], ["F", "8f", 0.0865, 0.3867, 0.1732]], "relaxed_in": "r²SCAN+rVV10", "starting_structure": "a calculated one from the Open Quantum Materials Database"}, "values": {"gap_slope_with_pressure_meV_per_GPa": -51.6, "gap_slope_with_log_volume_eV": 0.69, "least_direct_gap_slope_with_log_volume_eV": 0.7, "log_moment_slope_with_log_volume": 0.03, "hydrostatic_bulk_modulus_GPa": 13.4}, "ground_state": {"method": "r²SCAN+rVV10", "program": "dft", "energy_above_hull_meV_per_atom": 231, "band_gap_eV": 2.02, "magnetic_order": "antiferromagnetic"}, "notes_on_the_results": {"notes": ["With 2% less and more volume (steps of 0.02 in ln V), and the shape and atoms relaxed, in the same magnetic order, the pressure changes by +0.28 and −0.25 GPa, which is a bulk modulus of 13.4 GPa. Each 1% of volume changes a by 0.19%, b by 0.54% and c by 0.28%, and the angles too.", "The r²SCAN+rVV10 gap changes by −12 meV when squeezed and by +16 meV when stretched, so dE/d ln V is 0.69 eV and dE/dP is −51.6 meV per GPa.", "The least direct gap changes by −12 meV when squeezed and by +16 meV when stretched, so its dE/d ln V is 0.70 eV and its dE/dP is −52.1 meV per GPa.", "The integral of the spin density's size, which is 0.22 μB per atom, changes by −0.05% when squeezed and by +0.05% when stretched, so d ln m/d ln V is 0.03.", "Its elastic constants didn't settle whether the structure is mechanically stable, and these results are for it with its symmetry kept.", "A slope of under 1 eV in the volume is within the method's error, so even its sign is unsure."]}, "run_times": {"this_property": ["r²SCAN+rVV10 relaxation in a fixed cell, 9 runs (38 atoms, 96 k-points, spin-polarised): from 34 s (3 steps) to 1.9 min (7 steps) on 16 vCPUs (AMD EPYC), summing to 12 min.", "r²SCAN+rVV10 single point with band energies, 3 runs (38 atoms, 96 k-points, bands at 45 k-points, spin-polarised): 35 to 36 s each on 16 vCPUs (AMD EPYC), summing to 1.8 min.", "Together these used 3.5 vCPU-hours."]}}